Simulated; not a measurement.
{"formula": "La2Pd3GaAs4", "space_group": "P-4m2", "property": "Bader charges", "method": {"name": "r²SCAN, with Bader's analysis of the density", "program": "our DFT code", "known_error": "In our tests on over 100 crystals, our DFT code's and VASP's mean charges of an element differed by 0.01 e in the median, and by about 0.3 e at most, in perchlorates, where our DFT code's match a calculation with all the electrons."}, "notes": ["Sites are numbered by element in the order of the structure's list, and are given only where an element's atoms differ by 0.05 e or more.", "A Bader charge is not an oxidation state: in a salt it's usually smaller, and in an alloy it also counts how the atoms share the space.", "Our own script averages the atoms' charges, and gives any maximum of the density on a bond between two like atoms of a non-metal or metalloid to those atoms.", "Electrons between the atoms, as in an electride, count as an atom's unless the density has a maximum there."], "values": {"mean_charges_e": {"La": 1.64, "Pd": -0.46, "Ga": 0.22, "As": -0.53}, "charges_of_unlike_sites_e": {"As1": -0.38, "As2": -0.38, "As3": -0.67}, "mean_basin_volumes_Å3": {"La": 22.2, "Pd": 19.2, "Ga": 17.0, "As": 20.7}}, "structure": {"cell": {"a": 4.547, "c": 9.768}, "sites": [["La", "2g", 0, 0.5, 0.2577], ["Pd", "1a", 0, 0, 0], ["Pd", "2g", 0, 0.5, 0.614], ["Ga", "1b", 0.5, 0.5, 0], ["As", "1c", 0.5, 0.5, 0.5], ["As", "1d", 0, 0, 0.5], ["As", "2g", 0, 0.5, 0.868]], "relaxed_in": "r²SCAN", "starting_structure": "a calculated one from the Alexandria database"}, "ground_state": {"method": "r²SCAN", "program": "our DFT code", "energy_above_hull_meV_per_atom": 133, "magnetic_order": "none"}, "run_times": {"this_property": ["Our DFT code, r²SCAN single point with Bader charges (10 atoms, 432 k-points): 2.3 min on 4 vCPUs (Intel Xeon)."]}}